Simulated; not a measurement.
{"formula": "BaMg12", "space_group": "I4/mmm", "property": "surface energy and work function", "of": {"face": "(1 0 0)", "terminations": ["Mg, with Mg at 0.84 Å and 4 Mg at 1.13 Å beneath it as cut", "BaMg4, with Mg at 1.51 Å beneath it as cut"]}, "method": {"name": "r²SCAN on a slab", "program": "dft", "known_error": "In our r²SCAN tests, work functions were 0.2 eV too low on average and up to 0.7 (37 faces of 16 crystals), and five elements' mean surface energies within 21% of measurement; compounds' are untested."}, "notes": ["The surface stress is rough: in our test on one face of a metal, it went from 0.8 to 1.9 N/m with the mesh and the thickness.", "The cut breaks 30.3 Mg–Mg (3.03 to 3.66 Å) and 11.1 Ba–Mg (3.77 to 4.02 Å) bonds per nm², for the two new faces together.", "The slab's two sides differ, so its energy and stress are their means, and any pair of numbers is in the order of the terminations.", "The slab is bare and stoichiometric. A learned potential (PET-OMat) chose its cut and starting positions, from which r²SCAN relaxed it, with its middle held. A reconstruction may have been missed, and no other thickness was tried."], "values": {"mean_surface_energy_J_per_m2": 0.73, "work_function_eV": [3.71, 3.33], "mean_tensile_surface_stress_averaged_over_directions_N_per_m": 0.3, "outer_atoms_move_out_from_slab_middle_A": [{"Mg": -0.28}, {"Ba": 0.1, "Mg": {"least": -0.17, "greatest": 0.01}}]}, "structure": {"cell": {"a": 10.571, "c": 5.941}, "sites": [["Ba", "2a", 0, 0, 0], ["Mg", "8f", 0.25, 0.25, 0.25], ["Mg", "8i", 0.3567, 0, 0], ["Mg", "8j", 0.2773, 0.5, 0]], "relaxed_in": "r²SCAN", "starting_structure": "a calculated one from the Open Quantum Materials Database", "slab": {"atoms": 26, "thickness_A": 10.6, "surface_cell": {"a": 5.94, "b": 10.57, "gamma": 90.0}}}, "ground_state": {"method": "r²SCAN", "program": "dft", "energy_above_hull_meV_per_atom": 10, "magnetic_order": "none"}, "notes_on_the_results": {"notes": ["Another cut of this face gives 0.77 J/m², as the mean of its two sides."]}, "run_times": {"this_property": ["The learned potential PET-OMat, first guess at the structure, which DFT may not use (13 atoms): 10 s on 4 vCPUs (AMD EPYC).", "The learned potential PET-OMat, screening and relaxations of candidate slabs, 3 runs (at most 112 atoms): from 50 s (1 face) to 3.0 min (12 faces) on 16 vCPUs, summing to 5.4 min.", "r²SCAN relaxation in a fixed cell, 6 runs (cell with vacuum): from 24 s (26 atoms, 28 k-points, 4 steps) to 2.2 min (52 atoms, 14 k-points, 4 steps) on 16 vCPUs, summing to 7.1 min.", "r²SCAN single point, 11 runs: from 21 s (13 atoms, 637 k-points) to 1.9 min (52 atoms, 40 k-points, cell with vacuum) on 16 vCPUs, summing to 8.7 min.", "Together these used 5.7 vCPU-hours.", "These runs were for 6 cuts of its faces together."]}}